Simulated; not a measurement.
{"formula": "HoTaO4", "space_group": "C2/c", "property": "point defect", "of": {"defect": "Ho vacancy"}, "method": {"name": "HSE06 supercell at one k-point, with the atoms held where r²SCAN left them after a search in PBEsol, and corrected for its size", "program": "VASP 6.6.1, with our DFT code for the band gap and the permittivities, and pydefect 0.10.1 for the correction", "known_error": "This sort of defect wasn't checked systematically, but donors' levels deeper than 0.1 eV were 0.3 eV from measured ones on average, and anion vacancies' 0.5 eV; it binds localised holes less deeply than our study in r²SCAN, by up to 2 eV in the widest gaps."}, "notes": ["Charges from +3 to −3 were calculated, in a supercell of 60 atoms whose images lie 9.8 Å apart. There, at one mean-value k-point, away from Γ, VASP relaxed 59 defect structures with PBEsol, and then, with r²SCAN, the best at each charge that the defect held. A relaxation stops, often at its first step in the second functional, once it is predicted to gain under 4 meV more in the first or 8 meV in the second, and that gain is counted. One that runs out of steps may have up to 50 meV left. The size correction (after Kumagai and Oba) uses a static permittivity of 13 to 29 by axis.", "Only the nearest neighbours are listed, so longer bonds may be left out.", "In such a compound of Ta, HSE06's gap may be too wide as well as too narrow, and the levels' depths err with it.", "The remaining notes are on the crystal's structure and ground state.", "Ho is calculated as trivalent, with its 4f electrons held in the core, so their moment and levels are left out. Its PAW file is pslibrary's, regenerated with an added f projector that was set by agreement with VASP.", "The gap in r²SCAN is usually too narrow, but the 4f levels that are left out, above all Pr's and Tb's, can really lie inside a wide gap, and make the real one narrower still.", "The ground state's values with spin–orbit coupling are our DFT code's without it, plus the changes that VASP finds in r²SCAN, since our DFT code can't add it with our PAW files that hold 4f electrons in the core."], "caution": "Some of these results are doubtful; see the notes after them.", "values": {"host_band_gap_eV": 5.72, "stable_charges": null, "transition_levels": [{"charges": "+2/+1", "above_valence_band_eV": null, "below_conduction_band_eV": null}, {"charges": "+1/-3", "above_valence_band_eV": null, "below_conduction_band_eV": null}]}, "structure": {"cell": {"a": 6.963, "b": 10.901, "c": 5.048, "beta": 130.83}, "sites": [["Ho", "4e", 0, 0.1312, 0.25], ["Ta", "4e", 0, 0.6026, 0.25], ["O", "8f", 0.1587, 0.2894, 0.6604], ["O", "8f", 0.2442, 0.4687, 0.2133]], "relaxed_in": "r²SCAN", "starting_structure": "a calculated one from the Materials Project"}, "ground_state": {"method": "r²SCAN", "program": "our DFT code", "energy_above_hull_meV_per_atom": 0, "magnetic_order_without_4f_moments": "none"}, "notes_on_the_results": {"notes": ["VASP then ran HSE06 on six of the defect's structures and on the perfect cell, with the atoms held. Those are the states that were stable in r²SCAN or might become so, and the hybrid hasn't tested any other charge. The valence-band top is the perfect cell's highest level, moved by r²SCAN's step from its k-point to the true top, and the gap of 5.7 eV is HSE06's by our DFT code. These values leave out spin–orbit coupling, which narrows the ground state's gap by 0.04 eV. The 4f electrons of Ho are held in the core, so any band edge, level or trapping that they would bring is left out.", "As the Fermi level rises through the gap, the defect's charge seems to go from +2 to +1, then −3. (+2/+1) isn't settled, and came out 1.32 eV above the valence-band top and 4.40 eV below the conduction-band bottom. (+1/−3) isn't settled: at a charge of 0, its hole might trap itself in so polar a crystal, and no distortion that would trap it was calculated. The charge of +1 may not be stable at all, since the state at a charge of 0 may lie lower.", "Counting from the valence-band top, the study from r²SCAN's energies, in the same gap, has (+2/−2) unsettled at 1.33 eV; (−2/−3) at 1.37 eV. That study's energy at a charge of −2 isn't plain r²SCAN's, whose self-interaction tends to spread a carrier. The trapped hole's energy is taken from its orbital, as calculated in the same structure without that carrier. Not all of that study's levels are settled.", "At a charge of −3, its 8 nearest O (at first 2.28 to 2.43 Å away) move about 0.15 Å outwards. At a charge of +1, one O atom nearby moves 2.3 Å, into the empty site, and then has 2 O at 1.45 to 1.48 Å. At a charge of +2, with one unpaired electron and 77% of the atoms' spin on two O, one O atom nearby moves 2.4 Å, into the empty site, and then has 2 O at 1.36 to 1.39 Å.", "At a charge of +2, HSE06 leaves a force of 2.1 eV/Å, net of any in the perfect cell, on an atom, so that state might gain up to some tenths of an eV by relaxing. With self-interaction taken out, the study in r²SCAN traps a hole 1.37 eV from the valence-band top, at a charge of −2. Methods can differ by half an eV or more on such a carrier, even on one structure.", "At a charge of +1 at least one starting structure didn't settle, or rearranged the whole cell, and is left out. At a charge of −1 or above, the vacancy's holes can bond the anions around it in many ways. So further starting structures brought those anions together, or moved one towards the empty site. The most promising new structures, if any, were also relaxed in r²SCAN, and count where it finds them clearly lower. A still lower one isn't ruled out.", "These further numbers aren't settled. By HSE06's own states, at +3, +2, +1, −1, −2 and −3, (+1/−3) lies 1.43 eV above the valence-band top.", "The study in r²SCAN has these doubts, which the hybrid hasn't tested. With the Fermi level at the valence-band top, Ta on Ho's site and a distant vacancy of Ta together cost 3.8 eV less, so there this vacancy may turn into such a pair.", "Another form of this crystal is 3 meV per atom lower, so this one may be unstable to a distortion that this supercell can't hold."]}, "run_times": {"this_property": ["Our DFT code, r²SCAN single point (12 atoms, 75 k-points): 6 s on 4 vCPUs (AMD EPYC 9R45).", "Our DFT code, HSE06 single point with band energies (12 atoms, 45 k-points, bands at 4 k-points): 52 s on 16 vCPUs (Intel Xeon).", "Our DFT code, r²SCAN single point with band energies (12 atoms, 147 k-points, bands at 4 k-points): 11 s on 4 vCPUs (Intel Xeon 6975P-C).", "Our DFT code, r²SCAN DFPT Γ-point phonons, permittivity and Born charges with their ground state (12 atoms, 75 k-points, 144-point k-mesh for the field's response in a reduced basis, 672-point k-mesh for the sum of the electric susceptibility): 11 min on 4 vCPUs (Intel Xeon 6975P-C).", "pydefect, finite-size charge corrections, 77 runs: 1 to 4 s each on 4 vCPUs, summing to 3.1 min.", "Its runs, timed or not, include those on the perfect crystal, and the semilocal search for the defect's structures."]}}